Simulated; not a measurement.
{"formula": "GeS2", "space_group": "Fdd2", "property": "effective masses", "method": {"name": "r²SCAN+rVV10 without spin–orbit coupling or phonons, as the bare bands' conductivity masses, averaged over each edge's carriers at 300 K", "program": "The DFT code and BoltzTraP2 26.3.1", "known_error": "We have no test on bands as narrow as its holes', whose masses depend strongly on the functional, and whose real carriers often hop as small polarons, while in our tests the electrons' masses of 12 semiconductors were 8% off HSE06's."}, "notes": ["A carrier's mass is the harmonic mean over directions.", "The distance to the next band is the least at one k-point, among the states within 0.1 eV of the edge.", "Coordinates of k are in the reciprocal axes of the conventional cell.", "The remaining notes are on the crystal's structure and ground state.", "The gap in r²SCAN+rVV10 is typically 20 to 30% too narrow, by our tests."], "structure": {"cell": {"a": 11.762, "b": 22.525, "c": 6.885}, "sites": [["Ge", "8a", 0, 0, 0], ["Ge", "16b", 0.1243, 0.1124, 0.2664], ["S", "16b", 0.0497, 0.4258, 0.3032], ["S", "16b", 0.0595, 0.3716, 0.8174], ["S", "16b", 0.0907, 0.2712, 0.4115]], "relaxed_in": "r²SCAN+rVV10", "starting_structure": "a calculated one from the Materials Project"}, "values": {"electron_mass_mₑ": 1.9, "electron_masses_by_direction_mₑ": {"along a": 1.6, "along b": 1.8, "along c": 2.5}, "electron_density_of_states_mass_mₑ": 3.7, "effective_density_of_conduction_states_at_300_K_per_cm3": 1.8e+20, "conduction_bottom_at": "near k = (0.04, 0.44, 0.17)", "distance_to_the_next_conduction_band_eV": 0.05, "hole_mass_mₑ": 7.9, "hole_masses_by_direction_mₑ": {"along a": 6.7, "along c": 7.0, "along b": 11}, "hole_density_of_states_mass_mₑ": 9.3, "effective_density_of_valence_states_at_300_K_per_cm3": 7.1e+20, "valence_top_at": "near k = (0.98, 0.94, 0.22)", "distance_to_the_next_valence_band_eV": 0.0}, "ground_state": {"method": "r²SCAN+rVV10", "program": "dft", "energy_above_hull_meV_per_atom": 6, "magnetic_order": "none"}, "notes_on_the_results": {"notes": ["The remaining notes are on the crystal's structure and ground state.", "The crystal's relaxation began in space group P1 with 18 atoms in the primitive cell, and ended within 0.03 Å of the higher symmetry of space group Fdd2.", "The crystal lies 6 meV per atom above another structure of this formula, a measured one (COD 1528803) in space group I-42d."]}, "run_times": {"this_property": ["r²SCAN+rVV10 single point with band energies, 6 runs (18 atoms, 24 k-points): from 7 s (bands at 2 k-points) to 57 s (bands at 320 k-points) on 16 vCPUs (AMD EPYC), summing to 3.6 min.", "BoltzTraP2, band interpolation and Boltzmann transport (18 atoms, 12 bands, 584 irreducible k-points): 11 s on 4 vCPUs (AMD EPYC).", "Together these used 58 vCPU-minutes."]}}